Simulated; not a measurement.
{"series": "XPS lines: Interstitial O, in a stack of orthorhombic Hf₀.₅Zr₀.₅O₂ between TiN(111) electrodes, by its depth", "what_changes": "its depth. The atom with the hole differs too, as each member says", "about": "These values are gathered from the members' own records, and the series may have further members that aren't given here. A pair of members is compared in the methods that have both. The methods disagree on it if two put it in opposite orders, each by more than any stated margin, and it's otherwise too close to tell if one is within that margin. Signs are counted likewise. A percentage is null where the mean size is within the margin. Agreement between methods doesn't show that they're right.", "quantities": [{"quantity": "the added atom's O 1s binding energy from the Fermi level, in eV", "methods_and_checks": ["XPS binding energies by ΔSCF in VASP 6.6.1, with plane waves to 420 eV and PAW potentials, in the meta-GGA r²SCAN, the meta-GGA LAK and the GGA PBEsol, each self-consistent. A binding energy is the total energy with one core electron taken from one atom, less the ground state's, with the atoms held. The valence electrons relax about the hole. The hole is spherical and has no spin, and the other core electrons are frozen, so there are no multiplets, spin–orbit splittings, satellites or widths. The structures were relaxed beforehand in our DFT code's r²SCAN. The runs have the one k-point (¼, ¼, 0), 0.2 eV of Gaussian smearing and no spin. The electron goes to the Fermi level, so the cell stays neutral. The hole's periodic images are removed by this study's own model of a Gaussian charge between grounded plates, with the oxide's calculated optical permittivity. The metal's electrons screen the hole, partly on its own atom, whose gain is counted in the bands within about 1 eV of the Fermi level. Holes are made only in the metal and within about 5.5 Å of it, since in so small a cell a further one and its images can pull the oxide's conduction band down to the Fermi level. The defect has the lowest form that a search found near its site, from starts that were built by rule or proposed by learned potentials. It's named as it was built, and its bonds show what it became. Only a few of the added and near atoms have a hole. Most near ones were picked for a bond to an added atom or for the largest change of their potential in our DFT code, so they aren't typical. The Fermi level sets its charge. Its own images are removed by that model too, with the static permittivity and a charge that is fitted to the far atoms' levels. Each binding energy is calculated as a difference from the same line in a gas, and put on an absolute scale by the measured O 1s at 539.9 eV in H₂O (as given in Huang, J. Chem. Theory Comput., 20, 7990, 2024). A shift uses no measured value. Against measurements, this study's HSE06 values (r²SCAN's at metals) were off on average by 0.32 eV (28.4%) in 55 shifts of atoms at interfaces or defects (with the right sign in 50 of the 51 of 0.3 eV or more), 0.33 eV (12.1%) in 16 shifts between layers (with the right sign in 16 of the 16 of 0.3 eV or more) and 0.42 eV (42% of a typical shift of 1 eV) in 38 lines counted from another element's or from a metal's Fermi level. Our marks are 25% with nine right signs in ten for each of the first two groups, and 0.5 eV for the third. By those, the first misses. Without GeO₂'s values, whose miss led us to change Ge's PAW file, the first group was 0.29 eV (26.6%) off, and the first misses. 49 more measured values have no calculated one. A measured peak's assignment to a bonding is itself often inferred, and some were measured on another shell, as Ga's and Ge's 3d. Of the shifts in the first two groups, O's 12 were 0.50 eV (32.1%) off. As a test of the frozen core, HSE06's shifts between gas molecules were set against all-electron ΔSCF in PySCF: O 1s was, on average over 15 shifts, 0.02 eV (1%) off. Each value is one atom's, in one small model, and atoms of one bonding differ by a few tenths of an eV in a glass. The core is frozen but for the hole."], "members": [{"member": "interstitial O, 2.6 Å into the electrode from the electrode's outer plane at interface 1: O357, added, with bonds to four Ti", "r²SCAN": 530.32, "LAK": 530.16, "PBEsol": 530.54}, {"member": "interstitial O, 1.4 Å outside the electrode's outer plane at interface 1: O357, added, with bonds to three Ti and two Zr", "r²SCAN": 531.38, "LAK": 531.32, "PBEsol": 531.48}], "agreement": {"margin": 0.1, "all methods": {"on_each_member's_sign": {"agree": 2, "disagree": 0}, "on_each_pair's_order": {"agree": 1, "disagree": 0}}, "LAK against r²SCAN": {"on_each_member's_sign": {"agree": 2, "disagree": 0}, "on_each_pair's_order": {"agree": 1, "disagree": 0}, "mean_difference": -0.11, "mean_absolute_difference_as_percent_of_the_mean_size": 0.0, "mean_absolute_difference_in_changes_between_members_as_percent_of_their_mean_size": 9.4}, "PBEsol against r²SCAN": {"on_each_member's_sign": {"agree": 2, "disagree": 0}, "on_each_pair's_order": {"agree": 1, "disagree": 0}, "mean_difference": 0.16, "mean_absolute_difference_as_percent_of_the_mean_size": 0.0, "mean_absolute_difference_in_changes_between_members_as_percent_of_their_mean_size": 11.3}}}, {"quantity": "the change that the defect makes in an atom's Ti 2p binding energy, in eV", "methods_and_checks": ["XPS binding energies by ΔSCF in VASP 6.6.1, with plane waves to 420 eV and PAW potentials, in the meta-GGA r²SCAN, the meta-GGA LAK and the GGA PBEsol, each self-consistent. A binding energy is the total energy with one core electron taken from one atom, less the ground state's, with the atoms held. The valence electrons relax about the hole. The hole is spherical and has no spin, and the other core electrons are frozen, so there are no multiplets, spin–orbit splittings, satellites or widths. The structures were relaxed beforehand in our DFT code's r²SCAN. The runs have the one k-point (¼, ¼, 0), 0.2 eV of Gaussian smearing and no spin. The electron goes to the Fermi level, so the cell stays neutral. The hole's periodic images are removed by this study's own model of a Gaussian charge between grounded plates, with the oxide's calculated optical permittivity. The metal's electrons screen the hole, partly on its own atom, whose gain is counted in the bands within about 1 eV of the Fermi level. Holes are made only in the metal and within about 5.5 Å of it, since in so small a cell a further one and its images can pull the oxide's conduction band down to the Fermi level. The defect has the lowest form that a search found near its site, from starts that were built by rule or proposed by learned potentials. It's named as it was built, and its bonds show what it became. Only a few of the added and near atoms have a hole. Most near ones were picked for a bond to an added atom or for the largest change of their potential in our DFT code, so they aren't typical. The Fermi level sets its charge. Its own images are removed by that model too, with the static permittivity and a charge that is fitted to the far atoms' levels. Each binding energy is calculated as a difference from the same line in a gas, and put on an absolute scale by the measured Ti 2p₃/₂ at 465.4 eV in TiCl₄ (as given in Kahk, Faraday Discuss., 236, 364, 2022). A shift uses no measured value. Against measurements, this study's HSE06 values (r²SCAN's at metals) were off on average by 0.32 eV (28.4%) in 55 shifts of atoms at interfaces or defects (with the right sign in 50 of the 51 of 0.3 eV or more), 0.33 eV (12.1%) in 16 shifts between layers (with the right sign in 16 of the 16 of 0.3 eV or more) and 0.42 eV (42% of a typical shift of 1 eV) in 38 lines counted from another element's or from a metal's Fermi level. Our marks are 25% with nine right signs in ten for each of the first two groups, and 0.5 eV for the third. By those, the first misses. Without GeO₂'s values, whose miss led us to change Ge's PAW file, the first group was 0.29 eV (26.6%) off, and the first misses. 49 more measured values have no calculated one. A measured peak's assignment to a bonding is itself often inferred, and some were measured on another shell, as Ga's and Ge's 3d. As a test of the frozen core, HSE06's shifts between gas molecules were set against all-electron ΔSCF in PySCF: Ti 2p was, in one shift, 0.29 eV (7%) too large. Each value is one atom's, in one small model, and atoms of one bonding differ by a few tenths of an eV in a glass. The core is frozen but for the hole."], "members": [{"member": "interstitial O, 2.6 Å into the electrode from the electrode's outer plane at interface 1: Ti43, bonded to the added O, with bonds to six N and one O", "r²SCAN": 0.33, "LAK": 0.31, "PBEsol": 0.33}, {"member": "interstitial O, 1.4 Å outside the electrode's outer plane at interface 1: Ti126, bonded to the added O, with bonds to three N and two O", "r²SCAN": 0.2, "LAK": 0.19, "PBEsol": 0.22}], "agreement": {"margin": 0.1, "all methods": {"on_each_member's_sign": {"agree": 2, "disagree": 0}, "on_each_pair's_order": {"agree": 1, "disagree": 0}}, "LAK against r²SCAN": {"on_each_member's_sign": {"agree": 2, "disagree": 0}, "on_each_pair's_order": {"agree": 1, "disagree": 0}, "mean_difference": -0.015, "mean_absolute_difference_as_percent_of_the_mean_size": 5.7, "mean_absolute_difference_in_changes_between_members_as_percent_of_their_mean_size": 7.7}, "PBEsol against r²SCAN": {"on_each_member's_sign": {"agree": 2, "disagree": 0}, "on_each_pair's_order": {"agree": 1, "disagree": 0}, "mean_difference": 0.01, "mean_absolute_difference_as_percent_of_the_mean_size": 3.8, "mean_absolute_difference_in_changes_between_members_as_percent_of_their_mean_size": 15.4}}}]}